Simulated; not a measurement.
{"formula": "Pd6Cu5Ga", "space_group": "Cmmm", "property": "Bader charges", "method": {"name": "r²SCAN, with Bader's analysis of the density", "program": "our DFT code", "known_error": "In our tests on over 100 crystals, our DFT code's and VASP's mean charges of an element differed by 0.01 e in the median, and by about 0.3 e at most, in perchlorates, where our DFT code's match a calculation with all the electrons."}, "notes": ["A Bader charge is not an oxidation state: in a salt it's usually smaller, and in an alloy it also counts how the atoms share the space.", "Our own script averages the atoms' charges, and gives any maximum of the density on a bond between two like atoms of a non-metal or metalloid to those atoms.", "Electrons between the atoms, as in an electride, count as an atom's unless the density has a maximum there."], "structure": {"cell": {"a": 4.228, "b": 12.676, "c": 5.974}, "sites": [["Pd", "4k", 0, 0, 0.2539], ["Pd", "8n", 0, 0.3353, 0.25], ["Cu", "2b", 0.5, 0, 0], ["Cu", "4i", 0, 0.1671, 0], ["Cu", "4j", 0, 0.1711, 0.5], ["Ga", "2c", 0.5, 0, 0.5]], "relaxed_in": "r²SCAN", "starting_structure": "a calculated one from the Open Quantum Materials Database"}, "values": {"mean_charges_e": {"Pd": -0.31, "Cu": 0.24, "Ga": 0.7}, "mean_basin_volumes_Å3": {"Pd": 15.7, "Cu": 11.0, "Ga": 11.0}}, "ground_state": {"method": "r²SCAN", "program": "our DFT code", "energy_above_hull_meV_per_atom": 0, "magnetic_order": "none"}, "run_times": {"this_property": ["Our DFT code, r²SCAN single point with Bader charges (12 atoms, 540 k-points): 70 s on 4 vCPUs (AMD EPYC)."]}}